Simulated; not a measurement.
{"formula": "ZnMn3O7·3H2O", "space_group": "R-3", "property": "dielectric response", "method": {"name": "r²SCAN+U+rVV10 (U = 1.7 eV on Mn) finite displacements for the vibrations and the Born charges, by forces and Berry phases, and HSE06 perturbation theory for the electronic permittivity, at 0 K, in its magnetic order", "program": "dft", "known_error": "In our tests of this method on magnetic insulators in which HSE06 gave a value, most of them with a U, the electronic permittivity was typically 5% from the measured one (12 crystals, whose mean errors reached 10%), and the static one typically 7% (15, many measured at room temperature, whose mean errors reached 21%), but no tested crystal was molecular or hydrogen-bonded or was made of layers or chains."}, "notes": ["Perturbation theory here doesn't take r²SCAN with spin, so the electronic permittivity is HSE06's, on the same structure.", "Harmonic stretches of bonds to H lie several per cent above the real ones.", "Any group that turns in the real crystal, and would add to the static permittivity, is held here in one orientation.", "The indices and the reflectance, at normal incidence, hold well below the gap and above the vibrations, and the polarisability is by Clausius and Mossotti's relation. A single permittivity is a mean over directions, and the single index and the reflectance follow from the mean electronic permittivity. The principal indices are listed lowest first, and the birefringence is their spread.", "Tensors have x along a and y in the plane of a and b, and a Born tensor is that of the atom at its site's listed position, with a row for each direction of the field. An element's sites are numbered in the structure's order.", "The listed frequencies are harmonic, at Γ and transverse, with each degenerate set given once. Stability away from Γ wasn't calculated.", "The remaining notes are on the crystal's structure and ground state.", "In our tests on oxides, the gap in r²SCAN with a U missed measured ones by 0.5 eV on average, and was about as often too wide as too narrow.", "r²SCAN+U+rVV10 can choose the wrong magnetic order, or give one to a crystal that really has none."], "caution": "The crystal's structure or ground state is in some doubt; see the notes after the results.", "structure": {"cell": {"a": 7.527, "c": 20.405}, "sites": [["Zn", "6c", 0, 0, 0.1015], ["Mn", "18f", 0.0514, 0.2435, 0.666], ["O", "6c", 0, 0, 0.2871], ["O", "18f", 0.0445, 0.2389, 0.3812], ["O", "18f", 0.0544, 0.2595, 0.9488], ["O", "18f", 0.0647, 0.2493, 0.1649], ["H", "18f", 0.0221, 0.7121, 0.5215], ["H", "18f", 0.0032, 0.7739, 0.7925]], "relaxed_in": "r²SCAN+U+rVV10 (U = 1.7 eV on Mn)", "starting_structure": "a measured one from the Crystallography Open Database"}, "values": {"static_permittivity": 11.7, "electronic_permittivity": 4.64, "ionic_permittivity": 7.1, "refractive_index": 2.15, "principal_refractive_indices": [1.767, 2.323, 2.323], "birefringence": 0.557, "reflectance_below_the_gap": 0.134, "electronic_polarisability_Å3_per_formula_unit": 21.8, "static_permittivity_tensor": [[13.1, 0, 0], [0, 13.1, 0], [0, 0, 9.0]], "electronic_permittivity_tensor": [[5.4, 0, 0], [0, 5.4, 0], [0, 0, 3.12]], "born_charges_e": [{"site": "Zn", "mean": 2.58, "tensor": [[2.51, 0.02, 0], [-0.02, 2.51, 0], [0, 0, 2.73]]}, {"site": "Mn", "mean": 3.93, "tensor": [[5.87, -0.3, 0.72], [-0.29, 4.6, -0.13], [0.33, -0.06, 1.33]]}, {"site": "O1", "mean": -2.06, "tensor": [[-2.68, 0.12, 0], [-0.12, -2.68, 0], [0, 0, -0.84]]}, {"site": "O2", "mean": -2.07, "tensor": [[-2.6, -0.01, 0.05], [0.08, -2.81, -0.04], [0.08, -0.05, -0.81]]}, {"site": "O3", "mean": -2.04, "tensor": [[-3.08, -0.55, 0.22], [-0.56, -1.71, -0.56], [0.1, -0.25, -1.33]]}, {"site": "O4", "mean": -1.24, "tensor": [[-1.1, -0.01, -0.07], [0.04, -1.02, -0.09], [0.1, -0.12, -1.6]]}, {"site": "H1", "mean": 0.62, "tensor": [[0.75, 0.13, -0.16], [0.14, 0.41, 0.03], [-0.08, 0.06, 0.7]]}, {"site": "H2", "mean": 0.63, "tensor": [[0.45, 0.04, -0.08], [-0.03, 0.35, 0.02], [-0.25, -0.06, 1.08]]}], "infrared_active_frequencies_cm-1": [118, 139, 156, 172, 197, 246, 258, 261, 287, 291, 329, 353, 364, 378, 386, 398, 460, 460, 495, 510, 516, 550, 566, 611, 615, 640, 646, 657, 705, 722, 730, 847, 1584, 1608, 3492, 3501, 3548, 3580], "permittivity_that_each_adds": [0.14, 0.01, 0.3, 1.33, 0.07, 0.24, 0.01, 0.04, 0.0, 0.01, 0.25, 0.12, 0.18, 0.13, 0.04, 0.08, 0.0, 2.43, 0.22, 0.82, 0.0, 0.16, 0.0, 0.02, 0.03, 0.03, 0.0, 0.18, 0.01, 0.14, 0.01, 0.02, 0.03, 0.02, 0.01, 0.03, 0.01, 0.0], "other_optical_frequencies_cm-1": [125, 130, 146, 172, 199, 200, 224, 231, 262, 276, 309, 335, 339, 363, 366, 405, 411, 428, 473, 479, 504, 512, 530, 531, 551, 576, 599, 608, 657, 676, 687, 773, 857, 945, 1581, 1599, 3496, 3502, 3539, 3568], "highest_polar_longitudinal_frequency_cm-1": 3590}, "ground_state": {"method": "r²SCAN+U+rVV10", "program": "dft", "energy_above_hull_meV_per_atom": 0, "magnetic_order": "ferromagnetic", "kind_of_order_is_decided_in_this_method": false}, "notes_on_the_results": {"notes": ["Of the 7.10 that the ions add to the mean permittivity, 2.43 comes from the vibration at 460 cm⁻¹ (kinetic energy 72% O and 26% Mn), 1.33 from that at 172 cm⁻¹ (51% O, 22% Zn and 21% H) and 0.82 from that at 510 cm⁻¹ (87% O and 11% Mn). The lowest vibration that adds 0.1 or more is at 118 cm⁻¹ (58% O, 18% Mn, 14% Zn and 11% H), and adds 0.14. The polar vibrations' mean frequency, weighted by what each adds and taken over inverse squares, is 270 cm⁻¹.", "The lowest optical vibration's kinetic energy is 58% O, 18% Mn, 14% Zn and 11% H, and the highest one's 95% H.", "The structure's symmetry forbids piezoelectricity.", "For comparison, the crystal was relaxed again and calculated wholly in PBEsol, with a U of 3.9 eV on Mn, without dispersion forces. Its volume there is 0.6% larger. Its gap on the k-mesh is then 1.80 eV. That gives a mean electronic permittivity of 5.51 and a static one of 12.7, with the lowest vibration at 109 cm⁻¹. That relaxation, and any run in PBEsol with phonons or Berry phases, count in this record's times, but not in its values.", "The remaining notes are on the crystal's structure and ground state.", "The magnetic order is undecided, since the lowest states are too close to rank with confidence.", "The gap depends on the order: in r²SCAN+U+rVV10 and on the same k-points, another state, with opposed spins and no net moment, has a gap that is 0.07 eV wider."]}, "run_times": {"this_property": ["r²SCAN+U+rVV10 finite-difference Γ-point phonons with their ground state (40 atoms, 4×4×4 k-mesh, spin-polarised): 25 min on 16 vCPUs (Intel Xeon).", "r²SCAN+U+rVV10 single point with Berry-phase polarisation, 41 runs (40 atoms, 4×4×4 k-mesh, spin-polarised): 15 to 73 s each on 16 vCPUs, summing to 31 min.", "HSE06 single point (40 atoms, 16 k-points, spin-polarised): 24 s on 16 vCPUs (AMD EPYC).", "HSE06 DFPT permittivity and Born charges with their ground state (40 atoms, 16 k-points, further k-points of its own for the field's response, spin-polarised): 6.3 min on 32 vCPUs (Intel Xeon).", "PBEsol+U single point (40 atoms, 3×3×3 k-mesh, spin-polarised): 17 s on 4 vCPUs (Intel Xeon).", "PBEsol+U relaxation, 2 runs (40 atoms, spin-polarised): 17 s (3×3×3 k-mesh, 10 steps) and 20 s (5×5×5 k-mesh, 2 steps) on 16 vCPUs (AMD EPYC).", "PBEsol+U single point with band energies, 3 runs (40 atoms, 5×5×5 k-mesh, spin-polarised): from 12 s (bands at 15 k-points) to 21 s (bands at 66 k-points) on 16 vCPUs (AMD EPYC), summing to 52 s.", "PBEsol+U DFPT Γ-point phonons, permittivity and Born charges with their ground state (40 atoms, 4×4×4 k-mesh, further k-points of its own for the field's response, spin-polarised): 5.4 min on 16 vCPUs (Intel Xeon).", "Together these used 20 vCPU-hours."]}}